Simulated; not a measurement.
{"material": "amorphous Ta₀.₇Zr₀.₃O₂.₃₅ on GaN", "family": "amorphous insulators on GaN and silicon carbide", "design": {"channel": "GaN", "host": "Ta", "guest": "Zr", "share": 0.3, "nitrogen": 0}, "what": "band alignment of amorphous Ta₀.₇Zr₀.₃O₂.₃₅ on GaN(0001)", "method": "The line-up is the mean of 10 stacks in r²SCAN, and the insulator's edges are the median of 6 vibrating cells in dielectric-dependent PBE0. All were quenched with the learned potential PET-MAD. The channel's edges are HSE06's, with spin–orbit coupling. The code is our DFT code, but for the channel's lattice and spin–orbit shift and the permittivity, which are VASP's. The interfaces are abrupt, with no interlayer. A stack has a gap if r²SCAN gives it over 0.3 eV at its one k-point. The others are averaged in, and the barriers are unsound if they are the majority. The optical permittivity is from r²SCAN in VASP.", "check_against_measurements": {"summary": "Barriers for holes were compared with 18 photoemission values from three groups, mostly of simple oxides on GaN. A change of insulator within one group's values was 0.63 eV off, against 1.03 eV for predicting no change, but among the metal oxides alone it was hardly better than predicting no change. Barriers for electrons failed the same check (1.6 eV off, no better than no change), and oxynitrides, the interface's own dipole and the other properties are unchecked.", "properties": {"barrier for holes": {"bar": "missed, with an error in a change of 0.63 eV, where 0.5 was allowed and predicting no change gives 1.03", "least_change_taken_as_resolved": "0.65 eV"}}, "failed": {"barrier for electrons": "an error in a change of 1.63 eV, against a bar of 0.50 and 1.60 for predicting no change"}}, "known_limit": "Against 12 measured cases on GaN and SiC, ten of this method's conduction edges were within about 0.8 eV, as often high as low. MgO's was about 3 eV too low, and that of an oxide of Al and Ti 1.5 eV too high. So a change in the barrier for electrons between insulators was no better than predicting none.", "caveats": ["By our own rule, a cell is partly crystallised if its cations' strongest Bragg peak is over half a perfect crystal's. Glassy ones have 0.15 to 0.4 of it, and some lie between.", "The hybrid's gaps of these glasses can miss those of real films by about 2 eV either way. Silica's is 9.9 eV against a measured 8.9 (Afanas'ev and Stesmans, 2000), and MgO's barriers on GaN are 2.3 eV for holes and 0.1 for electrons, against a measured 1.2 and 2.8 (Supardan and colleagues, 2019)."], "against_photoemission": "This very pair wasn't compared. In the check's Ta₂O₅ on GaN, the insulator's conduction edge over the channel's valence edge is 0.78 eV above one group's measured value, and the barrier for holes is 0.44 eV above one group's measured value. This design may miss by another amount.", "percent_of_stacks_with_a_gap": 100.0, "channel_gap_ev": 3.154, "values": {"electron_barrier_ev": 1.293, "hole_barrier_ev": 1.093, "insulator_gap_ev": 5.54, "density_g_cm3": 6.533, "optical_permittivity": 4.086}, "standard_errors_of_sampling": {"electron_barrier_ev": 0.137, "hole_barrier_ev": 0.063, "insulator_gap_ev": 0.144, "density_g_cm3": 0.085, "optical_permittivity": 0.046}, "partly_crystallised_but_counted_with_the_rest": {"stacks": "0 of 10", "cells_of_the_glass": "0 of 6"}, "definitions": "The barrier for holes is the channel's valence edge less the insulator's, and that for electrons is the insulator's conduction edge less the channel's. By our own rule, the glass's valence edge passes over one filled level for every 20 anions, which in oxides usually puts it 0.2 to 0.7 eV under the highest, and with nitrogen can put it further. Its conduction edge passes over up to as many empty levels that are spread over fewer than ten atoms.", "run_times": ["r²SCAN and HSE06 on the channel's crystal in our DFT code (4 atoms): 11 s on 16 vCPUs (Intel Xeon).", "melt, quench and vibrations of the glass with PET-MAD, 6 runs (97 atoms): 1,960 to 2,048 s each on 4 vCPUs (AMD EPYC).", "r²SCAN relaxation of the glass in our DFT code, 6 runs (97 atoms): 258 to 1,275 s each on 16 vCPUs (AMD EPYC, Intel Xeon).", "levels of the glass in our DFT code, once with HSE06 and twice with dielectric-dependent PBE0, 6 runs (97 atoms): 197 to 772 s each on 16 vCPUs (AMD EPYC, Intel Xeon).", "melt and quench of the insulator on the channel with PET-MAD, 10 runs (281 atoms): 1,054 to 2,757 s each on 16 vCPUs (AMD EPYC, Intel Xeon).", "r²SCAN relaxation of the stack in our DFT code, 10 runs (371 atoms): 693 to 1,557 s each on 16 vCPUs (Intel Xeon)."]}